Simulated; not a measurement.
{"formula": "C17H13NO", "space_group": "P-1", "property": "spin–orbit splittings at the band edges", "method": {"name": "r²SCAN with spin–orbit coupling", "program": "dft", "known_error": "In our tests on 11 semiconductors with no atom heavier than tellurium, r²SCAN's split-off energies were typically 5% under the measured ones (in Carrier and Wei, arXiv:cond-mat/0403409), while its gaps are usually too narrow, and its spin splittings have had only one test against measurement (Sakano et al., arXiv:1205.3005)."}, "notes": ["The bands, and so the gap, were made self-consistent with spin–orbit coupling, with no atom moved.", "The crystal has an inversion, which with time reversal keeps every level twofold, so no band's spins are split.", "Coordinates of k are in the reciprocal axes of the conventional cell.", "The remaining notes are on the crystal's structure and ground state.", "In a crystal of molecules, the gap in r²SCAN+rVV10 was typically 35 to 45% narrower than by G₀W₀ in our tests."], "caution": "The crystal's structure or ground state is in some doubt; see the notes after the results.", "values": {"r²SCAN_gap_without_the_coupling_eV": 2.32, "r²SCAN_gap_with_the_coupling_eV": 2.32, "valence_top_at": "near k = (0.5, 0, 0.33)", "conduction_bottom_at": "zone-boundary point k = (0.5, 0, 0)", "valence_spin_splitting_meV": 0, "valence_spin_splitting_coefficient_α_eV_Å": 0, "conduction_spin_splitting_meV": 0, "conduction_spin_splitting_coefficient_α_eV_Å": 0}, "structure": {"cell": {"a": 7.455, "b": 8.826, "c": 9.43, "alpha": 94.23, "beta": 86.3, "gamma": 108.41}, "sites": [["C", "2i", 0.0878, 0.2644, 0.518], ["C", "2i", 0.104, 0.1665, 0.3993], ["C", "2i", 0.1921, 0.4261, 0.5228], ["C", "2i", 0.2217, 0.7037, 0.119], ["C", "2i", 0.2213, 0.2284, 0.2818], ["C", "2i", 0.2286, 0.1215, 0.1558], ["C", "2i", 0.2382, 0.8688, 0.0799], ["C", "2i", 0.2203, 0.3256, 0.9944], ["C", "2i", 0.2502, 0.1735, 0.0174], ["C", "2i", 0.2785, 0.9125, 0.9355], ["C", "2i", 0.2826, 0.0684, 0.9025], ["C", "2i", 0.3138, 0.4882, 0.4083], ["C", "2i", 0.3096, 0.8044, 0.826], ["C", "2i", 0.3295, 0.3904, 0.2889], ["C", "2i", 0.3149, 0.1099, 0.7593], ["C", "2i", 0.3446, 0.8498, 0.6879], ["C", "2i", 0.3459, 0.0026, 0.6549], ["H", "2i", 0.0222, 0.0414, 0.3933], ["H", "2i", 0.0067, 0.7859, 0.3929], ["H", "2i", 0.1138, 0.6136, 0.0585], ["H", "2i", 0.1798, 0.5019, 0.6163], ["H", "2i", 0.1863, 0.692, 0.2321], ["H", "2i", 0.1347, 0.3646, 0.0811], ["H", "2i", 0.3546, 0.6776, 0.0945], ["H", "2i", 0.3054, 0.6854, 0.8512], ["H", "2i", 0.3149, 0.2269, 0.7328], ["H", "2i", 0.4005, 0.6127, 0.412], ["H", "2i", 0.37, 0.7672, 0.6042], ["H", "2i", 0.3671, 0.0355, 0.545], ["H", "2i", 0.4314, 0.4396, 0.2036], ["O", "2i", 0.2736, 0.406, 0.8905], ["N", "2i", 0.2161, 0.9698, 0.1842]], "relaxed_in": "r²SCAN+rVV10", "starting_structure": "a measured one from the Crystallography Open Database"}, "ground_state": {"method": "r²SCAN+rVV10", "program": "dft", "energy_above_hull_meV_per_atom": 187, "magnetic_order": "none"}, "notes_on_the_results": {"notes": ["Without the coupling, neither edge is a threefold level that lies clear of the other bands, so no split-off energy is given.", "The remaining notes are on the crystal's structure and ground state.", "Its volume ends 9% smaller and its cell's a ends 12% shorter than in the measured structure from which it began. The calculation leaves out thermal and zero-point expansion."]}, "run_times": {"this_property": ["r²SCAN single point, 2 runs (64 atoms): 13 s (3×3×3 k-mesh) and 16 s (72 k-points) on 16 vCPUs.", "r²SCAN single point with band energies, 3 runs (64 atoms, 3×3×3 k-mesh): from 19 s (bands at 35 k-points) to 37 s (bands at 77 k-points) on 16 vCPUs (Intel Xeon), summing to 81 s.", "r²SCAN+SOC single point with band energies (64 atoms, 3×3×3 k-mesh, with a search for the band edges over many further k-points): 34 s on 16 vCPUs (Intel Xeon).", "Together these used 38 vCPU-minutes."]}}